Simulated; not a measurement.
{"formula": "Cs3Ce3ThSe8", "space_group": "R-3m", "property": "electric field gradients and quadrupole couplings", "method": {"name": "r²SCAN+rVV10", "program": "dft", "known_error": "In our tests on 74 crystals, none a known magnet or with a U, 83 quadrupole couplings lay typically 10% from the measured ones, but small ones can be far off, and in four salts with nearly degenerate d orbitals Fe's Mössbauer splittings were mostly 1.6 to 3 times too large."}, "notes": ["The gradients are for atoms at rest. Vzz is the tensor's principal value of largest size. A coupling is the size of eQVzz/h, for the isotope's tabulated quadrupole moment Q (Stone, IAEA, INDC(NDS)-0833, 2021). A site's number counts its element's sites in the structure's order.", "Spin–orbit coupling is left out, which can move the gradients at and beside Ce and Th. In our tests it moved some heavy elements' by next to nothing, and Bi's in Bi₂Se₃ by over half.", "We haven't compared a gradient at Th with measurement, so the known error doesn't cover it.", "The gradients are those of the magnetic state, whose order, uneven filling of the orbitals or slight distortion can give a site a gradient or an asymmetry that the structure's symmetry forbids. Where it makes a site's atoms differ, the largest is given. An NQR line leaves out the hyperfine field of that order, which would split it.", "The remaining notes are on the crystal's structure and ground state.", "r²SCAN leaves the 4f electron of trivalent Ce at the Fermi level, which can make an insulator a metal. A partly filled 4f shell has several states in r²SCAN, and a calculation can end in one that is up to 0.1 eV per atom above the lowest.", "r²SCAN+rVV10 can choose the wrong magnetic order, or give one to a crystal that really has none."], "caution": "Some of these results are doubtful; see the notes after them.", "values": {"sites": {"Cs": {"Vzz_1e21_V_per_m2": -10.9, "asymmetry": 0.47, "Vzz_axis": "along c", "isotope": "133Cs", "quadrupole_coupling_size_MHz": 0.901, "highest_NQR_line_MHz": 0.189}, "Ce": {"Vzz_1e21_V_per_m2": null}, "Th": {"Vzz_1e21_V_per_m2": 12.5, "asymmetry": 0.0, "isotope": "229Th", "quadrupole_coupling_size_MHz": 937, "highest_NQR_line_MHz": 281}, "Se1": {"Vzz_1e21_V_per_m2": 1.12, "asymmetry": 0.01}, "Se2": {"Vzz_1e21_V_per_m2": 1.25, "asymmetry": 0.88}}}, "structure": {"cell": {"a": 8.729, "c": 25.248}, "sites": [["Cs", "9d", 0.5, 0, 0.5], ["Ce", "9e", 0.5, 0, 0], ["Th", "3a", 0, 0, 0], ["Se", "6c", 0, 0, 0.2702], ["Se", "18h", 0.163, 0.837, 0.0624]], "relaxed_in": "r²SCAN+rVV10", "starting_structure": "a calculated one from the Alexandria database"}, "ground_state": {"method": "r²SCAN+rVV10", "program": "dft", "energy_above_hull_meV_per_atom": 11, "magnetic_order": "ferrimagnetic", "kind_of_order_is_decided_in_this_method": false}, "notes_on_the_results": {"notes": ["In 10²¹ V/m², Vzz comes out as +4.41 (asymmetry 0.03) at Ce. That isn't given as a value, since the f shell may be partly filled, and this calculation can't be relied on for which of its orbitals are filled.", "Where the asymmetry is near 1, Vzz's sign and axis say little.", "The remaining notes are on the crystal's structure and ground state.", "The magnetic order is undecided, since the lowest states are too close to rank with confidence.", "Beside the open 4f shell of trivalent Ce, the gap in r²SCAN+rVV10 usually opens at the 4f levels, and one of this size was typically a third of HSE06's in our tests."]}, "run_times": {"this_property": ["r²SCAN+rVV10 single point with electric field gradients (15 atoms, 108 k-points, spin-polarised): 6.0 min on 16 vCPUs (Intel Xeon)."]}}